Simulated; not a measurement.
{"formula": "Y5Ge4", "space_group": "Cmce", "property": "surface energy and work function", "of": {"face": "(1 1 0)", "termination": "half a plane of Y, with Y at 0.22 Å and Ge at 0.87 Å beneath it as cut"}, "method": {"name": "r²SCAN on a slab", "program": "dft", "known_error": "In our r²SCAN tests, work functions were 0.2 eV too low on average and up to 0.7 (37 faces of 16 crystals), and five elements' mean surface energies within 21% of measurement; compounds' are untested."}, "notes": ["The surface stress is rough: in our test on one face of a metal, it went from 0.8 to 1.9 N/m with the mesh and the thickness.", "The cut leaves half of one plane on each side, and a face that ends in a whole plane can have very different values.", "The cut breaks 20.2 Y–Ge (2.97 to 3.09 Å), 12.5 Y–Y (3.50 to 3.68 Å) and 1.6 Ge–Ge (2.78 Å) bonds per nm², for the two new faces together.", "The slab is bare and stoichiometric. A learned potential (PET-OMat) chose its cut and starting positions, from which r²SCAN relaxed it, with its middle held. A reconstruction may have been missed, and no other thickness was tried."], "caution": "The crystal's structure or ground state is in some doubt; see the notes after the results.", "structure": {"cell": {"a": 14.752, "b": 7.704, "c": 7.717}, "sites": [["Y", "4a", 0, 0, 0], ["Y", "16g", 0.139, 0.1712, 0.3335], ["Ge", "8d", 0.203, 0, 0], ["Ge", "8f", 0, 0.1269, 0.6278]], "relaxed_in": "r²SCAN", "starting_structure": "a measured one from the Crystallography Open Database", "slab": {"atoms": 72, "thickness_A": 13.7, "surface_cell": {"a": 8.32, "b": 15.43, "gamma": 90.0}}}, "values": {"surface_energy_J_per_m2": 1.3, "work_function_eV": 3.13, "tensile_surface_stress_averaged_over_directions_N_per_m": 1.6, "outer_atoms_move_out_from_slab_middle_A": {"Y": -0.03}}, "ground_state": {"method": "r²SCAN", "program": "dft", "energy_above_hull_meV_per_atom": 10, "magnetic_order": "none"}, "notes_on_the_results": {"notes": ["Relaxing forms new Y–Ge bonds of 2.90 Å in place of severed ones.", "Another cut of this face gives 1.31 J/m², as the mean of its two sides.", "The remaining notes are on the crystal's structure and ground state.", "The crystal's relaxation moved far from the starting structure.", "The crystal's relaxation began in space group Pnma with 36 atoms in the primitive cell, and ended within 0.03 Å of the higher symmetry of space group Cmce."]}, "run_times": {"this_property": ["The learned potential PET-OMat, first guess at the structure, which DFT may not use (18 atoms): 9 s on 4 vCPUs (Intel Xeon).", "The learned potential PET-OMat, screening and relaxations of candidate slabs, 3 runs (at most 112 atoms): from 68 s (1 face) to 6.2 min (13 faces) on 16 vCPUs (AMD EPYC), summing to 8.8 min.", "r²SCAN relaxation in a fixed cell (36 atoms, 25 k-points, cell with vacuum, 4 steps): 50 s on 16 vCPUs (AMD EPYC).", "r²SCAN relaxation in a fixed cell (36 atoms, 25 k-points, cell with vacuum, 6 steps): 5 s on one H100 GPU.", "r²SCAN single point (36 atoms, 56 k-points, cell with vacuum): 28 s on 16 vCPUs (AMD EPYC).", "r²SCAN single point, 3 runs: from 3 s (18 atoms, 576 k-points) to 4 s (36 atoms, 64 k-points, cell with vacuum) on one H100 GPU, summing to 11 s.", "r²SCAN single point with band energies (36 atoms, 64 k-points, bands at 13 k-points, cell with vacuum): 94 s on 16 vCPUs (Intel Xeon).", "r²SCAN relaxation in a fixed cell, 2 runs (cell with vacuum): 1.7 min (36 atoms, 25 k-points, 5 steps) and 5.8 min (72 atoms, 15 k-points, 6 steps) on 16 vCPUs.", "r²SCAN single point, 4 runs: from 79 s (18 atoms, 490 k-points) to 4.5 min (72 atoms, 28 k-points, cell with vacuum) on 16 vCPUs (Intel Xeon), summing to 11 min.", "Together these used 8.2 vCPU-hours and 16 s of an H100.", "These runs were for 4 cuts of its faces together."]}}